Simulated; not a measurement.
{"formula": "C7H9N3O", "space_group": "P2_1/c", "property": "refractive index and optical absorption", "method": {"name": "r²SCAN+rVV10 by independent particles, moved to HSE06's gap, without excitons, local fields, phonons or spin–orbit coupling", "program": "dft", "known_error": "In our tests on three crystals of molecules or rare-gas atoms the refractive index was 6 to 9% too high, partly because their relaxed cells are denser than the measured ones."}, "notes": ["Local fields, which are strong in a molecule or a molecular ion, would lower the index most along its bonds, and can halve the birefringence, though they hardly changed a carbonate's.", "The onsets rest on HSE06's gap, which is too narrow in such crystals, and leave out excitons, which lower a real edge and so take back much of that error, or reverse it. In our two tests, that gap lay 0.3 and 0.4 eV above the measured edge of absorption.", "The remaining notes are on the crystal's structure and ground state.", "In a crystal of molecules, the gap in r²SCAN+rVV10 was typically 35 to 45% narrower than by G₀W₀ in our tests."], "caution": "The crystal's structure or ground state is in some doubt; see the notes after the results.", "structure": {"cell": {"a": 5.051, "b": 14.101, "c": 10.047, "beta": 105.04}, "sites": [["C", "4e", 0.0112, 0.0476, 0.1905], ["C", "4e", 0.0293, 0.6926, 0.4614], ["C", "4e", 0.0751, 0.2228, 0.5055], ["C", "4e", 0.1204, 0.1357, 0.1469], ["C", "4e", 0.3361, 0.191, 0.5804], ["C", "4e", 0.3822, 0.1665, 0.2189], ["C", "4e", 0.4895, 0.2508, 0.1867], ["H", "4e", 0.0448, 0.678, 0.0758], ["H", "4e", 0.2342, 0.6724, 0.5189], ["H", "4e", 0.2521, 0.1288, 0.8715], ["H", "4e", 0.3091, 0.541, 0.4883], ["H", "4e", 0.3234, 0.069, 0.4687], ["H", "4e", 0.3373, 0.061, 0.7572], ["H", "4e", 0.3063, 0.7267, 0.7578], ["H", "4e", 0.3786, 0.5834, 0.8972], ["H", "4e", 0.5016, 0.1225, 0.3013], ["O", "4e", 0.1119, 0.0096, 0.3046], ["N", "4e", 0.2087, 0.509, 0.3984], ["N", "4e", 0.3518, 0.0675, 0.8601], ["N", "4e", 0.4302, 0.1052, 0.5532]], "relaxed_in": "r²SCAN+rVV10", "starting_structure": "a measured one from the Crystallography Open Database"}, "values": {"refractive_index_at_long_wavelengths": 1.84, "electronic_permittivity": 3.38, "refractive_index_at_589_nm": 1.92, "refractive_index_at_589_nm_by_polarisation": {"at 24° from c": 1.71, "at 39° from a": 1.92, "along b": 2.11}, "birefringence_at_long_wavelengths": 0.318, "birefringence_at_589_nm": 0.396, "abbe_number": 13, "onset_of_direct_absorption_at_1_per_μm_eV": 3.88, "onset_above_band_gap_eV": 0.19, "onset_of_direct_absorption_at_10_per_μm_eV": 3.89, "direct_absorption_at_589_nm_per_μm": 0, "efficiency_of_an_ideal_solar_cell_0.5_μm_thick_by_direct_absorption_percent": 0.1}, "ground_state": {"method": "r²SCAN+rVV10", "program": "dft", "energy_above_hull_meV_per_atom": 180, "magnetic_order": "none"}, "notes_on_the_results": {"notes": ["Every transition is moved up by 0.73 eV, which makes the least direct gap 3.88 eV, as in HSE06. The band gap in HSE06 is 3.70 eV, and without phonons nothing is absorbed between the two.", "The transition across r²SCAN+rVV10's least direct gap, at Γ, is allowed: its Kane energy 2|p|²/m is 1.75 eV, as a mean over polarisations.", "The polarisations' onsets lie close together: their spread, from where one reaches 1 per μm to where all do, is 0.06 eV.", "Up to 11 eV, the mean ε₂, smoothed by 0.1 eV, has peaks of 6.6 at 4.0 eV, 5.2 at 4.4 eV, 2.3 at 5.9 eV and 1.4 at 7.7 eV.", "The remaining notes are on the crystal's structure and ground state.", "Its volume ends 6% smaller and its cell's a ends 7% shorter than in the measured structure from which it began. The calculation leaves out thermal and zero-point expansion."]}, "run_times": {"this_property": ["HSE06 single point with band energies (80 atoms, 20 k-points, bands at 7 k-points): 69 s on 32 vCPUs (Intel Xeon).", "r²SCAN+rVV10 single point with independent-particle optics (80 atoms, 24 k-points, 12-point k-mesh for the optics, 294 bands, k·p interpolation between the k-points): 2.1 min on 16 vCPUs (Intel Xeon).", "r²SCAN+rVV10 single point with independent-particle optics (80 atoms, 24 k-points, 1 k-point for the optics, 108 empty bands): 49 s on 16 vCPUs (Intel Xeon).", "Together these used 83 vCPU-minutes."]}}